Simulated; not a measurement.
{"formula": "K3MnCl5", "space_group": "I4/mcm", "property": "refractive index and optical absorption", "method": {"name": "r²SCAN+U+rVV10 by independent particles, moved to HSE06's gap, without excitons, local fields, phonons or spin–orbit coupling", "program": "dft", "known_error": "We have no test on magnets, and in our tests on 54 other crystals with direct gaps over 1.2 eV, it missed the refractive index measured below the gap by 3% on average."}, "notes": ["In a magnet one shift for all transitions is crude, and those within an ion's own shell, which colour many such crystals, are missing.", "The onsets share the error of HSE06's gap. We have no test on such salts of divalent manganese, and in our tests on ten ionic halides without moments, to which it gave 4 to 6 eV, HSE06 was 1.1 to 2.6 eV narrower than the measured band gap.", "Coordinates of k are in the reciprocal axes of the conventional cell.", "The remaining notes are on the crystal's structure and ground state.", "In our tests on five chlorides and bromides, the gap in r²SCAN with a U was up to 1.5 eV too narrow.", "r²SCAN+U+rVV10 can choose the wrong magnetic order, or give one to a crystal that really has none."], "values": {"refractive_index_at_long_wavelengths": 1.63, "electronic_permittivity": 2.67, "refractive_index_at_589_nm": 1.65, "refractive_index_at_589_nm_by_polarisation": {"across c": 1.65, "along c": 1.66}, "birefringence_at_long_wavelengths": 0.011, "birefringence_at_589_nm": 0.012, "abbe_number": 45, "onset_of_direct_absorption_at_1_per_μm_eV": 5.74, "onset_above_band_gap_eV": 0.08, "onset_of_direct_absorption_at_10_per_μm_eV": 6.0, "direct_absorption_at_589_nm_per_μm": 0, "efficiency_of_an_ideal_solar_cell_0.5_μm_thick_by_direct_absorption_percent": 0.0}, "structure": {"cell": {"a": 8.268, "c": 14.337}, "sites": [["K", "4a", 0, 0, 0.25], ["K", "8h", 0.1567, 0.6567, 0], ["Mn", "4b", 0, 0.5, 0.25], ["Cl", "4c", 0, 0, 0], ["Cl", "16l", 0.1561, 0.6561, 0.3524]], "relaxed_in": "r²SCAN+U+rVV10 (U = 1.7 eV on Mn)", "starting_structure": "a calculated one from the Alexandria database"}, "ground_state": {"method": "r²SCAN+U+rVV10", "program": "dft", "energy_above_hull_meV_per_atom": 40, "magnetic_order": "antiferromagnetic"}, "notes_on_the_results": {"notes": ["Every transition is moved up by 0.83 eV, which makes the least direct gap 5.70 eV, as in HSE06. The band gap in HSE06 is 5.66 eV, and without phonons nothing is absorbed between the two.", "The transition across r²SCAN+U+rVV10's least direct gap, at the zone-boundary point k = (0, 0, 1), is forbidden or nearly so: its Kane energy 2|p|²/m is under 0.01 eV. The first transition at that point whose mean Kane energy is 1 eV or more lies 1.12 eV higher.", "The polarisations' onsets lie close together: their spread, from where one reaches 1 per μm to where all do, is 0.01 eV.", "Up to 13 eV, the mean ε₂, smoothed by 0.1 eV, has peaks of 1.7 at 7.4 eV, 3.8 at 9.2 eV, 3.9 at 10.4 eV and 3.5 at 11.2 eV."]}, "run_times": {"this_property": ["HSE06 single point with band energies (18 atoms, 16 k-points, bands at 6 k-points, spin-polarised): 1.8 min on 16 vCPUs (Intel Xeon).", "r²SCAN+U+rVV10 single point with independent-particle optics (18 atoms, 75 k-points, 175 bands, k·p interpolation between the k-points, spin-polarised): 79 s on 16 vCPUs (Intel Xeon).", "r²SCAN+U+rVV10 single point with independent-particle optics (18 atoms, 75 k-points, 1 k-point for the optics, 59 empty bands, spin-polarised): 57 s on 16 vCPUs (Intel Xeon).", "Together these used 65 vCPU-minutes."]}}